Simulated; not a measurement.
{"formula": "NiRh14Ir", "space_group": "Amm2", "property": "orbital make-up of the electronic states", "method": {"name": "r²SCAN, with Löwdin's projections of the states", "program": "our DFT code", "known_error": "In our tests on 61 crystals, our DFT code and VASP agreed within 0.05 eV on a centre and 1 point on a share nine times in ten, but another choice of orbitals often changes a share by 10 to 60% of itself, and typically moves a centre by 0.1 eV, or by 0.3 for an early metal's d and 0.7 for a metal's p."}, "notes": ["Our DFT code projects the states on free atoms' orbitals, made orthogonal by Löwdin's method, and our own script averages over energy, so counts and shares are approximate.", "A shell's centre is the mean energy of the middle 80% of its filled states, over all its element's atoms, and its marks are the means around their 10% and 90% points. Its count includes its share of the bonds, so a formally empty shell has one too.", "Energies are from the Fermi level, and states are counted down to −12 eV. A shell may have gaps between its marks, so its centre is a mean and needn't be a level. Weight in a distant band can pull a mark far out, and the centre too.", "Densities of states are of both spins, and are converged to about 5%, except beside narrow peaks and in dips. Those at the Fermi level are averaged over about 0.1 eV, so beside a steep edge they take in its tail.", "The rest of the states lies in shells that aren't named, such as most elements' outer s, or in no orbital, as between the atoms. Most metals' empty p shells aren't projected on, so their neighbours' counts and shares take in part of that weight.", "These states are calculated without spin–orbit coupling, which would split Ir 5d.", "The remaining notes are on the crystal's structure and ground state.", "r²SCAN can give a metal moments that are too large, or that the real one lacks, and can choose the wrong order."], "values": {"filled_shells": {"Ni 3d": {"electrons_per_atom": 8.7, "centre_eV": -2.2, "lower_mark_eV": -4.3, "upper_mark_eV": -0.6}, "Rh 4d": {"electrons_per_atom": 8.1, "centre_eV": -3.16, "lower_mark_eV": -5.6, "upper_mark_eV": -0.7}, "Ir 5d": {"electrons_per_atom": 7.8, "centre_eV": -3.66, "lower_mark_eV": -5.9, "upper_mark_eV": -0.8}}, "states_at_the_fermi_level_per_eV_per_atom": 1.24, "mean_states_per_eV_per_atom_in_ranges_from_the_fermi_level": {"−1.5 to 0 eV": 1.27, "−0.3 to 0 eV": 1.26, "0 to 0.3 eV": 1.37, "0 to 1.5 eV": 1.04}, "shares_at_the_fermi_level_percent": {"Rh 4d": 85, "Ir 5d": 5, "Ni 3d": 5, "the rest": 5}, "states_at_the_fermi_level_per_eV_per_atom_of_its_element": {"Ni 3d": 0.98, "Rh 4d": 1.21, "Ir 5d": 1.02}}, "structure": {"cell": {"a": 8.746, "b": 5.362, "c": 9.299}, "sites": [["Ni", "2a", 0, 0, 0], ["Rh", "2b", 0.5, 0, 0.1664], ["Rh", "2b", 0.5, 0, 0.6669], ["Rh", "4c", 0.2486, 0, 0.3336], ["Rh", "4c", 0.2489, 0, 0.8336], ["Rh", "4d", 0, 0.249, 0.2504], ["Rh", "4e", 0.5, 0.2497, 0.9167], ["Rh", "8f", 0.2469, 0.2496, 0.0825], ["Ir", "2a", 0, 0, 0.4987]], "relaxed_in": "r²SCAN", "starting_structure": "a calculated one from the Alexandria database"}, "ground_state": {"method": "r²SCAN", "program": "our DFT code", "energy_above_hull_meV_per_atom": 32, "magnetic_order": "antiferromagnetic"}, "notes_on_the_results": {"notes": ["Within 1.5 eV of the Fermi level the density of states, per eV and atom and averaged over about 0.1 eV, is highest (1.75) at +0.50 eV. Within 1.5 eV of the Fermi level it is lowest (0.23) at the upper end of that range."]}, "run_times": {"this_property": ["Our DFT code, r²SCAN single point with density of states (32 atoms, 192 k-points, 784-point k-mesh for the density of states, spin-polarised): 20 min on 16 vCPUs (Intel Xeon)."]}}